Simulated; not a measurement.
{"formula": "KPbNpCl6", "space_group": "P-31c", "property": "refractive index and optical absorption", "method": {"name": "r²SCAN+rVV10 by independent particles, moved to HSE06's gap, without excitons, local fields, phonons or spin–orbit coupling", "program": "dft", "known_error": "We have no test on magnets, and in our tests on 54 other crystals with direct gaps over 1.2 eV, it missed the refractive index measured below the gap by 3% on average."}, "notes": ["Spin–orbit coupling, which is left out, splits a partly filled f shell, and may change the gap and this spectrum markedly.", "The onsets share the error of HSE06's gap. We have no test on such magnets, and in our tests on four magnetic dioxides of actinides HSE06 missed the measured gap by 0.3 eV on average.", "The remaining notes are on the crystal's structure and ground state.", "A partly filled 5f shell has several states in r²SCAN, and a calculation can end in one that is up to 0.1 eV per atom above the lowest, with another gap and another ranking of the magnetic orders.", "The ground state's moments on neptunium are the spins alone, without the orbital moments that spin–orbit coupling brings. The real moments on neptunium, and their order, may be quite different, or they may vanish.", "r²SCAN puts the filled 5f levels of neptunium too high and the empty ones too low, so the real gap may be much wider than r²SCAN's, as it was by 1.5 to 2 eV in our tests of three dioxides.", "With spin–orbit coupling a gap in r²SCAN+rVV10 is usually too narrow, so it needn't be nearer the real one than the gap without.", "r²SCAN+rVV10 can choose the wrong magnetic order, or give one to a crystal that really has none."], "caution": "Some of these results are doubtful; see the notes after them.", "structure": {"cell": {"a": 7.392, "c": 12.47}, "sites": [["K", "2b", 0, 0, 0], ["Pb", "2c", "1/3", "2/3", 0.25], ["Np", "2d", "2/3", "1/3", 0.25], ["Cl", "12i", 0.0142, 0.3669, 0.6281]], "relaxed_in": "r²SCAN+rVV10", "starting_structure": "a calculated one from the Alexandria database"}, "values": {"refractive_index_at_long_wavelengths": 1.72, "electronic_permittivity": 2.95, "refractive_index_at_589_nm": 1.75, "refractive_index_at_589_nm_by_polarisation": {"across c": 1.77, "along c": 1.71}, "birefringence_at_long_wavelengths": 0.064, "birefringence_at_589_nm": 0.071, "abbe_number": 37, "onset_of_direct_absorption_at_1_per_μm_eV": 4.71, "onset_above_band_gap_eV": 0.92, "onset_of_direct_absorption_at_10_per_μm_eV": 5.18, "direct_absorption_at_589_nm_per_μm": 0, "efficiency_of_an_ideal_solar_cell_0.5_μm_thick_by_direct_absorption_percent": 0.0}, "ground_state": {"method": "r²SCAN+rVV10", "program": "dft", "energy_above_hull_meV_per_atom": 83, "magnetic_order": "antiferromagnetic"}, "notes_on_the_results": {"notes": ["Every transition is moved up by 1.90 eV, which makes the least direct gap 3.81 eV, as in HSE06. The band gap in HSE06 is 3.78 eV, and without phonons nothing is absorbed between the two.", "The transition across r²SCAN+rVV10's least direct gap is forbidden or nearly so: its Kane energy 2|p|²/m is under 0.01 eV. No transition at that point up to 3.0 eV higher has a mean Kane energy of 1 eV.", "Direct absorption that is under 1 per μm, but can still matter in a thick piece, begins at the least direct gap of 3.81 eV.", "Some polarisation reaches 1 per μm at 4.68 eV, and at 5.04 eV all of them do, a spread of 0.36 eV. By axis, it is first reached at 4.69 eV across c and 5.02 eV along c. In between, the strongest absorption falls back to 0.48 per μm, at 4.80 eV.", "Up to 11 eV, the mean ε₂, smoothed by 0.1 eV, has peaks of 1.2 at 5.4 eV, 5.4 at 7.5 eV and 5.7 at 8.5 eV.", "The shift exceeds the gap that it corrects, so the strength of the absorption near the edge is uncertain. Where that absorption is strong, the index is uncertain too, even at long wavelengths. In a magnet one shift for all transitions is crude, and those within an ion's own shell, which colour many such crystals, are missing. Its magnetic order, with its orbitals, has less symmetry than the given structure, and so adds to any difference between polarisations. Domains, or warmth, would average that part out. With Pb and Np, spin–orbit coupling could lower the edge by anything from almost nothing to about 1.2 eV, and no value from this spectrum is corrected for that. If p, d or f levels of Pb and Np form a band edge, spin–orbit coupling mixes them, which can brighten a weak or forbidden transition, though not one that parity forbids, and can shrink the spread between polarisations. r²SCAN+rVV10 misplaces the f levels of Np, so the transitions from or to them are unreliable.", "The order of its spins splits polarisations that the given structure makes alike, so the spread of the onsets is unsure, and the birefringence may owe something to that order.", "The remaining notes are on the crystal's structure and ground state.", "In its magnetic order, a distortion strains the crystal by up to 0.8% and shifts atoms by up to 0.03 Å, which is averaged out in the structure that is given.", "The ground state's band edges weren't searched for again with spin–orbit coupling, so its gap with that may be too wide."]}, "run_times": {"this_property": ["HSE06 single point with band energies, 2 runs (36 atoms, 4 k-points, bands at 6 k-points, spin-polarised): 21 to 23 min each on 32 vCPUs (Intel Xeon).", "PBEsol+U single point, 2 runs (36 atoms, 2 k-points, spin-polarised): 62 s to 2.3 min each on 4 vCPUs (Intel Xeon).", "PBEsol+U single point (36 atoms, 2 k-points, spin-polarised): 84 s on 16 vCPUs (Intel Xeon).", "PBEsol+U search for the lowest filling of the orbitals (36 atoms, 2 k-points, spin-polarised, light settings): 14 min on 4 vCPUs (Intel Xeon).", "r²SCAN+rVV10 single point with independent-particle optics, with its SCF unconverged (36 atoms, 45 k-points, 250 empty bands, spin-polarised): 11 min on 16 vCPUs (Intel Xeon).", "r²SCAN+rVV10 single point with independent-particle optics, 2 runs (36 atoms, 45 k-points, spin-polarised): 30 min (1 k-point for the optics, 118 empty bands) and 85 min (250 empty bands, k·p interpolation between the k-points) on 16 vCPUs (Intel Xeon).", "Together these used 59 vCPU-hours."]}}